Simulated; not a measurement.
{"formula": "C17H16N2O3", "space_group": "P-1", "property": "orbital make-up of the electronic states", "method": {"name": "r²SCAN+rVV10, with Löwdin's projections of the states", "program": "our DFT code", "known_error": "In our tests on 61 crystals, our DFT code and VASP agreed within 0.05 eV on a centre and 1 point on a share nine times in ten, but another choice of orbitals often changes a share by 10 to 60% of itself, and typically moves a centre by 0.1 eV, or by 0.3 for an early metal's d and 0.7 for a metal's p."}, "notes": ["Our DFT code projects the states on free atoms' orbitals, made orthogonal by Löwdin's method, and our own script averages over energy, so counts and shares are approximate.", "A shell's centre is the mean energy of the middle 80% of its filled states, over all its element's atoms, and its marks are the means around their 10% and 90% points. Its count includes its share of the bonds, so a formally empty shell has one too.", "Energies are from the valence-band top, and states are counted down to −12 eV. A shell may have gaps between its marks, so its centre is a mean and needn't be a level. Weight in a distant band can pull a mark far out, and the centre too.", "The shares of the highest filled and the lowest empty state are means over any states that are degenerate with them. Those within 0.3 eV can differ, since a flatter band nearby can outweigh that state.", "The rest of the states lies in shells that aren't named, such as most elements' outer s, or in no orbital, as between the atoms."], "caution": "Some of these results are doubtful; see the notes after them.", "values": {"filled_shells": {"C 2p": {"electrons_per_atom": 2.8, "centre_eV": -5.45, "lower_mark_eV": -9.9, "upper_mark_eV": -2.0}, "H 1s": {"electrons_per_atom": 0.7, "centre_eV": -6.21, "lower_mark_eV": -10.4, "upper_mark_eV": -3.1}, "O 2p": {"electrons_per_atom": 4.3, "centre_eV": -4.56, "lower_mark_eV": -9.3, "upper_mark_eV": -1.9}, "N 2p": {"electrons_per_atom": 2.8, "centre_eV": -6.77, "lower_mark_eV": -10.0, "upper_mark_eV": -0.9}}, "shares_within_0.3_eV_of_the_valence_band_top_percent": {"C 2p": 57, "N 2p": 36, "H 1s": 4, "O 2p": 1, "the rest": 3}, "shares_within_0.3_eV_of_the_conduction_band_bottom_percent": {"O 2p": 42, "C 2p": 28, "N 2p": 27, "H 1s": 1, "the rest": 3}, "shares_of_the_highest_filled_state_percent": {"C 2p": 58, "N 2p": 35, "H 1s": 4, "O 2p": 1, "the rest": 3}, "shares_of_the_lowest_empty_state_percent": {"O 2p": 40, "C 2p": 29, "N 2p": 27, "H 1s": 1, "the rest": 3}}, "structure": {"cell": {"a": 8.887, "b": 9.08, "c": 9.35, "alpha": 102.93, "beta": 101.54, "gamma": 108}, "sites": [["C", "2i", 0.0292, 0.3478, 0.321], ["C", "2i", 0.0244, 0.8226, 0.7343], ["C", "2i", 0.0458, 0.9367, 0.1946], ["C", "2i", 0.0834, 0.576, 0.6945], ["C", "2i", 0.129, 0.1707, 0.8121], ["C", "2i", 0.171, 0.87, 0.2571], ["C", "2i", 0.1934, 0.914, 0.8084], ["C", "2i", 0.1932, 0.3359, 0.9374], ["C", "2i", 0.2251, 0.8932, 0.4145], ["C", "2i", 0.2318, 0.7808, 0.1574], ["C", "2i", 0.2517, 0.6666, 0.7638], ["C", "2i", 0.2532, 0.0949, 0.8659], ["C", "2i", 0.3047, 0.8347, 0.8205], ["C", "2i", 0.3203, 0.3203, 0.0657], ["C", "2i", 0.3395, 0.8308, 0.4717], ["C", "2i", 0.3468, 0.7182, 0.2128], ["C", "2i", 0.3998, 0.745, 0.3699], ["H", "2i", 0.0397, 0.4446, 0.6485], ["H", "2i", 0.0471, 0.9346, 0.0767], ["H", "2i", 0.0936, 0.3603, 0.9778], ["H", "2i", 0.1591, 0.4181, 0.3807], ["H", "2i", 0.129, 0.1834, 0.6985], ["H", "2i", 0.1778, 0.9618, 0.4926], ["H", "2i", 0.2066, 0.1745, 0.32], ["H", "2i", 0.1911, 0.763, 0.0355], ["H", "2i", 0.3073, 0.3602, 0.1799], ["H", "2i", 0.2501, 0.435, 0.8947], ["H", "2i", 0.3403, 0.6073, 0.7677], ["H", "2i", 0.3654, 0.1474, 0.8328], ["H", "2i", 0.3837, 0.8489, 0.593], ["H", "2i", 0.3956, 0.6504, 0.1364], ["H", "2i", 0.4358, 0.9063, 0.8731], ["H", "2i", 0.4469, 0.3896, 0.0679], ["O", "2i", 0.2944, 0.1516, 0.0304], ["O", "2i", 0.3978, 0.3599, 0.6538], ["O", "2i", 0.4475, 0.3107, 0.4338], ["N", "2i", 0.086, 0.1011, 0.2906], ["N", "2i", 0.4739, 0.3132, 0.569]], "relaxed_in": "r²SCAN+rVV10", "starting_structure": "a measured one from the Crystallography Open Database"}, "ground_state": {"method": "r²SCAN+rVV10", "program": "our DFT code", "energy_above_hull_meV_per_atom": 272, "magnetic_order": "none"}, "notes_on_the_results": {"notes": ["What a shell has below the lowest energy that is counted, as in the 2s bands of N, O and F, is left out, so its count can be short. That limit may run through a band here, so the marks and centres of H 1s may depend on it.", "The remaining notes are on the crystal's structure and ground state.", "Its volume ends 8% smaller than in the measured structure from which it began. The calculation leaves out thermal and zero-point expansion.", "In our tests on crystals of molecules, so narrow a gap in r²SCAN+rVV10 was typically 25 to 40% narrower than HSE06's, which may itself be too narrow."]}, "run_times": {"this_property": ["Our DFT code, r²SCAN+rVV10 single point with density of states (76 atoms, 3×3×3 k-mesh, 7×7×7 k-mesh for the density of states): 3.6 min on 16 vCPUs (AMD EPYC)."]}}